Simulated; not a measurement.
{"formula": "BiSCl", "space_group": "Pnma", "property": "the gap and the moments in a hybrid functional", "method": {"name": "a hybrid functional, starting from the crystal as relaxed in r²SCAN+rVV10", "program": "dft", "settings": {"hybrid": "PBE0"}, "run_in": "PBE0", "as_run": ["The DFT code calculated the crystal as relaxed in r²SCAN+rVV10, with no atom moved, in PBE0, which has 25% exact exchange at every range, with the rest of exchange and correlation from PBE."], "in_general": "Bands and any moments are made self-consistent in the hybrid from the ground state's magnetic order, with atoms held and without spin–orbit coupling. The less a crystal screens, the more exact exchange it needs. In our tests against 125 nonmagnetic solids' measured gaps, HSE06 was mostly nearer where PBE0 gave under 5 eV, which averaged 0.5 too wide. PBE0 was nearer above. Beyond 6.5 eV both fell short. The DFT code gives the levels and the moments, and our own scripts find the band edges among them.", "caveats": ["Spin–orbit coupling, which is left out, may narrow this gap. In our tests on 266 insulators with bismuth, pooled over methods from PBE and r²SCAN to hybrids and G₀W₀, it took 0.45 eV off the gap in the median, and up to 1.7."]}, "notes": ["The DFT code calculated the crystal as relaxed in r²SCAN+rVV10, with no atom moved, in PBE0, which has 25% exact exchange at every range, with the rest of exchange and correlation from PBE."], "values": {"band_gap_by_PBE0_in_eV": 3.23}, "structure": {"cell": {"a": 7.815, "b": 3.99, "c": 9.898}, "sites": [["Bi", "4c", 0.1394, 0.25, 0.1342], ["S", "4c", 0.3225, 0.25, 0.451], ["Cl", "4c", 0.0175, 0.25, 0.6909]], "relaxed_in": "r²SCAN+rVV10", "starting_structure": "a measured one from the Crystallography Open Database"}, "notes_on_the_results": {"notes": ["Band gap (PBE0): 3.23 eV, indirect, from a point near k = (0, 0.19, 0) to Γ. The least direct gap is 3.33 eV, at Γ. Spin–orbit coupling, which is left out, may narrow this gap. In our tests on 266 insulators with bismuth, pooled over methods from PBE and r²SCAN to hybrids and G₀W₀, it took 0.45 eV off the gap in the median, and up to 1.7. r²SCAN+rVV10's own gap is 2.13 eV, and its least direct gap is 2.22 eV. Here k is in the reciprocal axes of the conventional cell."]}, "run_times": {"this_calculation": ["PBE0 single point with band energies (12 atoms, 32 k-points, bands at 2 k-points): 34 s on 16 vCPUs (Intel Xeon)."]}}